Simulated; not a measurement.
{"formula": "Ag5Zn2Ga4", "space_group": "C2/m", "property": "electric field gradients and quadrupole couplings", "method": {"name": "r²SCAN", "program": "dft", "known_error": "In our tests on 74 crystals, 83 quadrupole couplings of various elements lay typically 10% from the measured ones, and within 25% four times in five, though small ones can be far off."}, "notes": ["The gradients are for atoms at rest. Vzz is the tensor's principal value of largest size. A coupling is the size of eQVzz/h, for the isotope's tabulated quadrupole moment Q (Stone, IAEA, INDC(NDS)-0833, 2021). A site's number counts its element's sites in the structure's order."], "caution": "Some of these results are doubtful; see the notes after them.", "values": {"sites": {"Ag1": {"Vzz_1e21_V_per_m2": -2.81, "asymmetry": 0.98}, "Ag2": {"Vzz_1e21_V_per_m2": -1.98, "asymmetry": 0.76}, "Ag3": {"Vzz_1e21_V_per_m2": -2.63, "asymmetry": 0.69}, "Zn": {"Vzz_1e21_V_per_m2": -2.98, "asymmetry": 0.87, "isotope": "67Zn", "quadrupole_coupling_size_MHz": 8.8, "highest_NQR_line_MHz": 2.38}, "Ga1": {"Vzz_1e21_V_per_m2": 5.78, "asymmetry": 0.24, "Vzz_axis": "along b", "isotope": "69Ga", "quadrupole_coupling_size_MHz": 23.9, "highest_NQR_line_MHz": 12.1}, "Ga2": {"Vzz_1e21_V_per_m2": 5.02, "asymmetry": 0.67, "Vzz_axis": "along b", "isotope": "69Ga", "quadrupole_coupling_size_MHz": 20.7, "highest_NQR_line_MHz": 11.1}}}, "structure": {"cell": {"a": 18.629, "b": 3.051, "c": 6.521, "beta": 94.21}, "sites": [["Ag", "2a", 0, 0, 0], ["Ag", "4i", 0.3175, 0, 0.5218], ["Ag", "4i", 0.3677, 0, 0.9715], ["Zn", "4i", 0.0855, 0, 0.6824], ["Ga", "4i", 0.2289, 0, 0.8273], ["Ga", "4i", 0.4569, 0, 0.6613]], "relaxed_in": "r²SCAN", "starting_structure": "a calculated one from the Alexandria database"}, "ground_state": {"method": "r²SCAN", "program": "dft", "energy_above_hull_meV_per_atom": 54, "magnetic_order": "none"}, "notes_on_the_results": {"notes": ["By Löwdin's projections, Ga1's p orbital along the axis of Vzz holds 0.67 electrons, and the two across it 0.93 each on average; Ga2's p orbital along the axis of Vzz holds 0.75 electrons, and the two across it 0.96 each on average. These counts move charge from anions to cations, so they compare only between sites with like neighbours, and to about 0.03 electron. In our tests such counts followed large changes of a gradient, but not always those of about 10%.", "At Ag1, Ag2, Ag3 and Zn, a coarser mesh of k-points may change the gradient by up to a quarter, or by 0.04 × 10²¹ V/m² where it is small.", "Where the asymmetry is near 1, Vzz's sign and axis say little."]}, "run_times": {"this_property": ["r²SCAN single point with electric field gradients, 2 runs (11 atoms): 16 s (480 k-points) and 38 s (1,152 k-points) on 16 vCPUs (AMD EPYC).", "r²SCAN single point (11 atoms, 480 k-points): 19 s on 16 vCPUs (AMD EPYC).", "Together these used 19 vCPU-minutes."]}}